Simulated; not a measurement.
{"material": "amorphous SiO₂/largely crystalline HfO₂ with an oxide layer of 75% Be and 25% Li", "family": "dipole layers between amorphous silica and largely crystalline hafnia", "design": {"dopant": "Li", "codopant": "Be", "share": 75}, "added_cations_1e14_per_cm2": {"Be": 5.44, "Li": 1.81}, "method": "Learned potentials made this structure. NEP89 quenched the two films, and PET-MAD relaxed them, and then, with every mass set to 25 u, melted the middle of the stack at 5000 K, held it at 3200 K for 4.5 ps, cooled it to 1400 K in 9 ps and then to 100 K, and relaxed it. r²SCAN at 500 eV (PAW, Γ point, dipole correction) then relaxed it for up to 12 steps, towards 0.12 eV/Å. Atoms tagged 0 stayed where the potentials put them, and those tagged 2 moved as one body. The undoped stacks' and crystalline oxides' values were calculated beforehand in the DFT code, with the same PAW files. A threshold shift is the vacuum step of a blank, which is the same stack with a layer of HfO₂, less this stack's.", "check_against_measurements": "This method missed its check: for six elements, differences between mean shifts were 0.32 V off, where 0.25 was allowed and predicting no change gives 0.44. That supports a large change's direction, and not its size. The other quantities are unchecked. No measured shift was compared for Be. No measured shift was compared for Li.", "limits": "There is no silicon channel, gate metal or fixed charge, and the layer was put at the interface by hand. The potentials have no explicit long-range electrostatics. PET-MAD's energies favour large dipoles more than r²SCAN's do, so it probably exaggerates differences between layers. The slab's free faces can set its gap. The melt's height is fixed by an assumed volume for each oxide, which the added thickness mostly repeats.", "note": "This is one small glass. Its step scatters from glass to glass by 0.6 to 1.2 V, depending on the layer, so only the mean of many is a prediction. A state's shares are as the DFT code divides it among the atoms, and another division would give other shares.", "zero_of_the_shifts": "The blank only adds HfO₂ to HfO₂, which should shift nothing, yet its vacuum step lies 0.26 ± 0.05 V from that of the stack with no layer, for an unknown cause. So the zero of these shifts is unsure by about that much, and those from the blank were mostly more negative than the measured ones. This layer's mean shift is negative from the blank and positive from the stack with no layer, so the calculation doesn't show which way it moves a threshold.", "threshold_shift_of_all_cells_V": {"mean": -0.21, "standard_error": 0.079, "cells": 128, "mean_from_the_stack_with_no_layer": 0.055}, "r2SCAN": {"vacuum_step_hafnia_less_silica_eV": -2.653, "slab_gap_eV": 3.737, "highest_filled_state_shares": {"O": 0.95, "Si": 0.03, "Hf": 0.0, "Li": 0.0, "Be": 0.02}, "lowest_empty_state_shares": {"O": 0.39, "Si": 0.0, "Hf": 0.61, "Li": 0.0, "Be": 0.0}, "threshold_shift_V": 1.027, "largest_force_left_eV_per_angstrom": 0.1, "dopants": {"Be": {"effective_coordination_number": 2.95, "oxygen_bond_angstrom": 1.56, "share_of_its_oxygens_on_Si": 0.53, "share_of_its_oxygens_on_Hf": 0.47}, "Li": {"effective_coordination_number": 2.55, "oxygen_bond_angstrom": 2.027, "share_of_its_oxygens_on_Si": 1.0, "share_of_its_oxygens_on_Hf": 0.4}}, "Si_O_Si_bridges": 42, "oxygens_on_one_Si": 14, "O_O_bonds": 0}, "structure_from_the_learned_potentials": {"cell_angstrom": [10.5, 10.5, 27.0], "elements": "O Si O O O O O O O O O O O Si Si Si O O Si Si O O O O Si Si O Si Si O Si O Si O O O O Si O Si Si O O O Si O O O O O Si O O O O O O O Si O Si O Si O O Si Si Si Si O O O O Hf O O O Hf O O O Hf O O Hf O O Hf Hf O O Hf O O O O Hf O O O O Hf Hf O Hf O Hf Hf O Hf O O O Hf O O Hf O O Hf O O O Hf Hf O Hf O O O O Hf Hf O O Hf O O O O O Hf O O O O Li Be Be O O Be Li Be O O Be Be O", "tags": "100110001110111100110010000011100110110001111101011010011110000111001100121121222111221122211111122121222221211212221121221121112212211221112221111111111111111", "positions_angstrom": [[8.758, 8.976, 12.574], [8.002, 7.991, 5.898], [7.133, 3.147, 7.269], [8.113, 6.344, 9.173], [2.288, 5.818, 10.858], [8.863, 3.274, 5.361], [6.727, 7.056, 5.511], [1.797, 2.548, 8.348], [0.15, 7.273, 11.688], [3.416, 7.927, 9.719], [2.585, 3.554, 16.379], [3.029, 1.208, 6.434], [0.461, 9.884, 11.544], [8.28, 9.904, 13.82], [0.931, 3.409, 13.246], [5.285, 9.078, 13.699], [7.755, 9.486, 5.236], [6.931, 1.698, 5.012], [6.252, 6.244, 13.465], [4.319, 0.419, 11.389], [6.109, 5.636, 7.644], [7.339, 0.576, 7.372], [9.953, 4.057, 9.602], [2.779, 5.827, 8.249], [5.842, 5.8, 6.057], [6.678, 1.872, 8.139], [9.803, 2.257, 7.816], [6.895, 0.259, 5.813], [4.704, 8.818, 9.248], [1.679, 1.055, 16.257], [1.396, 6.312, 12.136], [10.271, 7.116, 8.029], [10.006, 3.238, 6.498], [1.127, 1.544, 12.878], [7.319, 2.93, 12.017], [5.298, 10.439, 5.816], [7.365, 5.613, 12.475], [8.424, 2.62, 13.186], [10.113, 4.796, 6.944], [2.876, 5.554, 6.65], [8.895, 7.682, 8.687], [7.083, 1.868, 9.657], [9.809, 3.208, 12.632], [5.08, 9.946, 10.351], [9.894, 8.677, 11.427], [0.739, 5.042, 12.884], [8.03, 8.326, 7.482], [4.792, 5.639, 9.971], [1.516, 6.285, 6.065], [8.71, 0.988, 13.481], [1.198, 0.805, 11.393], [4.183, 9.732, 7.981], [9.193, 9.648, 15.143], [0.881, 2.665, 5.849], [4.234, 6.1, 5.926], [9.207, 8.637, 9.956], [4.455, 10.146, 12.815], [7.044, 4.631, 10.02], [3.324, 6.304, 9.697], [3.01, 3.944, 6.456], [10.464, 6.344, 6.605], [6.355, 4.455, 5.241], [4.367, 0.51, 7.019], [2.349, 7.108, 13.174], [0.408, 1.702, 10.324], [6.276, 6.035, 9.216], [2.219, 2.569, 6.768], [7.271, 3.165, 5.656], [0.249, 2.729, 9.075], [5.938, 7.735, 9.172], [9.401, 7.14, 5.599], [5.075, 1.674, 7.922], [8.7, 7.292, 16.767], [9.107, 10.191, 21.56], [7.272, 5.132, 17.927], [0.722, 4.842, 17.938], [5.607, 8.727, 20.167], [0.543, 3.154, 16.774], [2.107, 0.95, 19.98], [2.108, 3.476, 20.169], [7.358, 0.984, 21.936], [9.305, 5.715, 17.903], [5.983, 7.568, 17.053], [0.93, 6.785, 15.863], [7.356, 7.609, 20.457], [3.855, 6.235, 21.928], [7.105, 6.488, 14.837], [3.733, 4.505, 14.963], [2.107, 10.192, 21.562], [3.858, 9.043, 21.988], [9.105, 0.945, 19.977], [5.734, 0.847, 17.8], [7.448, 2.268, 18.283], [5.395, 4.372, 16.266], [7.346, 10.145, 17.845], [9.224, 4.171, 16.622], [7.229, 3.403, 16.424], [3.857, 0.985, 21.932], [2.107, 8.725, 20.169], [4.992, 1.886, 11.446], [5.608, 6.201, 19.975], [2.11, 6.35, 17.723], [3.857, 2.36, 20.461], [9.107, 3.47, 20.172], [5.607, 4.944, 21.557], [7.354, 3.795, 21.987], [3.856, 7.611, 20.459], [0.309, 0.768, 14.783], [7.356, 9.043, 21.984], [2.525, 7.936, 14.938], [3.918, 7.375, 18.357], [0.358, 3.792, 21.987], [9.518, 1.57, 16.193], [5.608, 10.194, 21.56], [9.109, 8.722, 20.169], [0.354, 6.233, 21.937], [9.002, 0.718, 17.927], [3.617, 4.825, 18.286], [9.11, 6.194, 19.976], [2.208, 0.058, 17.858], [2.101, 6.199, 19.978], [3.858, 3.794, 21.986], [0.521, 2.947, 14.759], [10.439, 8.425, 16.47], [0.356, 7.605, 20.462], [2.651, 3.602, 13.421], [5.337, 5.773, 17.846], [3.384, 6.227, 15.926], [0.358, 9.042, 21.988], [7.356, 6.236, 21.928], [6.089, 1.782, 16.143], [2.107, 4.943, 21.56], [7.356, 2.357, 20.462], [0.291, 2.059, 18.415], [3.865, 2.049, 18.289], [0.357, 2.357, 20.461], [5.607, 3.477, 20.166], [2.102, 8.65, 17.026], [5.029, 5.16, 13.569], [1.096, 9.375, 14.756], [5.61, 0.951, 19.98], [9.107, 4.942, 21.56], [0.355, 0.982, 21.932], [6.72, 9.743, 14.122], [2.747, 0.601, 11.018], [4.253, 9.935, 17.677], [8.628, 5.291, 13.99], [3.42, 3.409, 17.682], [7.23, 7.246, 16.159], [0.098, 9.954, 17.828], [7.869, 3.4, 14.487], [7.201, 4.446, 11.532], [4.027, 3.541, 12.019], [6.44, 2.151, 10.951], [4.34, 8.782, 14.975], [0.279, 7.298, 18.342], [4.721, 8.445, 17.472], [8.61, 4.814, 9.507], [5.636, 7.673, 12.951]]}, "structure_after_r2SCAN": {"cell_angstrom": [10.5, 10.5, 27.0], "elements": "O Si O O O O O O O O O O O Si Si Si O O Si Si O O O O Si Si O Si Si O Si O Si O O O O Si O Si Si O O O Si O O O O O Si O O O O O O O Si O Si O Si O O Si Si Si Si O O O O Hf O O O Hf O O O Hf O O Hf O O Hf Hf O O Hf O O O O Hf O O O O Hf Hf O Hf O Hf Hf O Hf O O O Hf O O Hf O O Hf O O O Hf Hf O Hf O O O O Hf Hf O O Hf O O O O O Hf O O O O Li Be Be O O Be Li Be O O Be Be O", "tags": "100110001110111100110010000011100110110001111101011010011110000111001100121121222111221122211111122121222221211212221121221121112212211221112221111111111111111", "positions_angstrom": [[8.742, 9.016, 12.544], [8.002, 7.991, 5.898], [7.133, 3.147, 7.269], [8.113, 6.355, 9.19], [2.26, 5.83, 10.831], [8.863, 3.274, 5.361], [6.727, 7.056, 5.511], [1.797, 2.548, 8.348], [0.121, 7.303, 11.671], [3.413, 7.936, 9.718], [2.569, 3.632, 16.304], [3.029, 1.208, 6.434], [0.465, 9.896, 11.533], [8.261, 9.96, 13.772], [0.915, 3.454, 13.177], [5.274, 9.128, 13.652], [7.755, 9.486, 5.236], [6.931, 1.698, 5.012], [6.24, 6.309, 13.396], [4.309, 0.445, 11.353], [6.109, 5.636, 7.644], [7.339, 0.576, 7.372], [9.955, 4.07, 9.592], [2.779, 5.827, 8.249], [5.842, 5.8, 6.057], [6.678, 1.872, 8.139], [9.803, 2.257, 7.816], [6.895, 0.259, 5.813], [4.704, 8.822, 9.244], [1.667, 1.11, 16.191], [1.372, 6.346, 12.093], [10.271, 7.116, 8.029], [10.006, 3.238, 6.498], [1.131, 1.572, 12.834], [7.288, 2.974, 11.986], [5.298, 10.439, 5.816], [7.358, 5.664, 12.42], [8.422, 2.665, 13.116], [10.113, 4.796, 6.944], [2.876, 5.554, 6.65], [8.895, 7.682, 8.687], [7.094, 1.857, 9.653], [9.81, 3.226, 12.546], [5.08, 9.948, 10.351], [9.878, 8.71, 11.401], [0.704, 5.092, 12.865], [8.03, 8.326, 7.482], [4.785, 5.654, 9.983], [1.516, 6.285, 6.065], [8.686, 1.036, 13.42], [1.195, 0.816, 11.356], [4.183, 9.732, 7.981], [9.174, 9.718, 15.098], [0.881, 2.665, 5.849], [4.234, 6.1, 5.926], [9.197, 8.667, 9.936], [4.427, 10.202, 12.798], [7.025, 4.63, 9.99], [3.32, 6.314, 9.688], [3.01, 3.944, 6.456], [10.464, 6.344, 6.605], [6.355, 4.455, 5.241], [4.367, 0.51, 7.019], [2.341, 7.141, 13.119], [0.396, 1.708, 10.302], [6.267, 6.045, 9.209], [2.219, 2.569, 6.768], [7.271, 3.165, 5.656], [0.248, 2.743, 9.062], [5.934, 7.74, 9.171], [9.401, 7.14, 5.599], [5.075, 1.674, 7.922], [8.685, 7.358, 16.688], [9.087, 10.259, 21.466], [7.253, 5.206, 17.829], [0.701, 4.908, 17.863], [5.586, 8.795, 20.073], [0.53, 3.222, 16.695], [2.087, 1.018, 19.886], [2.088, 3.544, 20.075], [7.337, 1.052, 21.842], [9.284, 5.778, 17.814], [5.981, 7.644, 16.993], [0.914, 6.85, 15.789], [7.336, 7.677, 20.363], [3.835, 6.303, 21.834], [7.082, 6.544, 14.778], [3.708, 4.574, 14.868], [2.087, 10.26, 21.468], [3.838, 9.111, 21.894], [9.085, 1.013, 19.883], [5.725, 0.913, 17.702], [7.43, 2.341, 18.198], [5.359, 4.411, 16.186], [7.33, 10.218, 17.768], [9.21, 4.23, 16.549], [7.217, 3.471, 16.331], [3.837, 1.053, 21.838], [2.087, 8.793, 20.075], [4.979, 1.914, 11.401], [5.588, 6.269, 19.881], [2.094, 6.403, 17.637], [3.837, 2.428, 20.367], [9.087, 3.538, 20.078], [5.587, 5.012, 21.463], [7.334, 3.863, 21.893], [3.835, 7.679, 20.364], [0.308, 0.819, 14.708], [7.336, 9.111, 21.89], [2.506, 7.996, 14.862], [3.898, 7.45, 18.265], [0.338, 3.86, 21.893], [9.515, 1.637, 16.111], [5.588, 10.262, 21.466], [9.088, 8.79, 20.075], [0.334, 6.301, 21.843], [8.989, 0.786, 17.833], [3.607, 4.893, 18.208], [9.09, 6.262, 19.882], [2.19, 0.108, 17.779], [2.081, 6.267, 19.884], [3.837, 3.862, 21.892], [0.514, 3.005, 14.688], [10.42, 8.49, 16.4], [0.336, 7.673, 20.368], [2.632, 3.651, 13.328], [5.32, 5.843, 17.743], [3.37, 6.29, 15.848], [0.337, 9.11, 21.894], [7.336, 6.304, 21.834], [6.112, 1.836, 16.044], [2.086, 5.011, 21.466], [7.336, 2.425, 20.368], [0.264, 2.124, 18.331], [3.863, 2.135, 18.199], [0.337, 2.425, 20.367], [5.587, 3.545, 20.072], [2.084, 8.72, 16.94], [5.014, 5.232, 13.501], [1.073, 9.429, 14.687], [5.589, 1.019, 19.886], [9.087, 5.01, 21.466], [0.335, 1.05, 21.838], [6.703, 9.797, 14.086], [2.74, 0.611, 10.976], [4.244, 10.002, 17.598], [8.623, 5.356, 13.911], [3.431, 3.49, 17.584], [7.22, 7.322, 16.088], [0.078, 10.013, 17.767], [7.896, 3.47, 14.414], [7.18, 4.482, 11.494], [4.016, 3.585, 11.929], [6.428, 2.178, 10.922], [4.341, 8.808, 14.933], [0.26, 7.361, 18.258], [4.706, 8.514, 17.383], [8.609, 4.818, 9.489], [5.634, 7.741, 12.881]]}, "run_times": ["melt and quench of 2 cells with the learned potential PET-MAD, 64 runs (159 atoms): 2,230 to 5,603 s each on 4 vCPUs (AMD EPYC, Intel Xeon).", "r²SCAN relaxation, 128 runs (159 atoms): 107 to 1,411 s each on 16 vCPUs (AMD EPYC, Intel Xeon).", "HSE06 single point, 4 runs (159 atoms): 487 to 757 s each on 16 vCPUs (AMD EPYC, Intel Xeon)."]}